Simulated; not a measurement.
{"formula": "Ti5Ge2Sb2", "space_group": "Cmce", "property": "optical response and colour of a metal", "method": {"name": "r²SCAN", "program": "dft", "known_error": "In our tests on 21 metals, its reflectance near 633 nm missed the measured one by 4 percentage points in the median, but by 19 to 28 in copper, TiN and AuAl₂, and in an earlier test by 38 in VN."}, "notes": ["The spectrum is that of independent particles, without local fields or spin–orbit coupling. The free electrons' damping isn't calculated, but taken as 0.1 eV. The transitions between bands are smeared by 0.1 eV, and their lifetimes, which would smooth peaks and dips, are left out.", "A reflectance is a flat surface's at normal incidence, and the colour is that of its mirror reflection in daylight. They and ε are means over polarisations. The film is free-standing and has that mean ε, and the sunlight is AM1.5G. The sphere is far smaller than the wavelength, and a value for a range is a mean over photon energy. The dip is the lowest clear local minimum from 390 to 750 nm, and its place is only rough.", "The lowest plasmon is taken as the first energy at which ε₁ rises through zero with an ε₂ under 2, or under 5 if that zero is sharp. The strongest peak of energy loss can lie far higher. Over 8 eV ε₁ often grazes zero, so the plasmon can be many eV wide, and another zero could have counted. Its energy hasn't been tested against measurement."], "values": {"unscreened_plasma_energy_of_free_electrons_eV": 1.86, "least_unscreened_plasma_energy_over_polarisations_eV": 1.59, "polarisation_of_plasmon_and_onset": "along b", "lowest_plasmon_eV": 18.49, "interband_onset_eV": null, "reflectance_percent": {"450 nm": 44, "550 nm": 42, "633 nm": 44, "650 nm": 45}, "permittivity_at_633_nm": {"ε1": 3.6, "ε2": 13}, "dip_in_reflectance": {"wavelength_nm": 580, "reflectance_percent": 41}, "interband_ε2": {"0.5 eV": 65, "0.75 eV": 48, "1 eV": 35, "1.25 eV": 24, "1.5 eV": 20, "2 eV": 13, "3 eV": 15, "5 eV": 11}, "colour_CIELAB": {"L*": 71, "a*": 0, "b*": -2, "C*": 2}, "sunlight_absorbed_by_an_opaque_piece_percent": 49, "daylight_through_a_10_nm_film_percent": 31, "width_of_hyperbolic_range_eV": 0.0, "absorption_of_a_small_sphere_in_water_um2_per_um3": {"400 to 700 nm": 14, "700 to 1350 nm": 6.5}, "mean_interband_ε2_from_800_to_2500_nm": 36}, "structure": {"cell": {"a": 13.487, "b": 6.966, "c": 6.902}, "sites": [["Ti", "4a", 0, 0, 0], ["Ti", "16g", 0.1247, 0.1601, 0.3349], ["Ge", "8f", 0, 0.1348, 0.6329], ["Sb", "8d", 0.2069, 0, 0]], "relaxed_in": "r²SCAN", "starting_structure": "a calculated one from the Alexandria database"}, "ground_state": {"method": "r²SCAN", "program": "dft", "energy_above_hull_meV_per_atom": 0, "magnetic_order": "none"}, "notes_on_the_results": {"notes": ["The free electrons' plasma energy is 1.86 eV (1.9 along a, 2.0 along b and 1.6 along c). The plasmon is given for light polarised along b, where the crystal conducts best. That polarisation's ε₁ first rises through zero at 0.56 eV, but with an ε₂ of 56 that is too damped to count as a plasmon. The lowest zero that is sharp, or has little loss, is the plasmon at 18.49 eV.", "For light polarised along b, the ε₂ of the transitions between bands is already over 1 at 0.3 eV, the lowest energy that is looked at, so no onset is given. A clear window, in which it stays under 1 just above the plasmon, is looked for only where the plasmon lies under 5 eV.", "The absorption of a small sphere of it in water has no strong, clear peak between 0.5 and 5 eV, but rises to 41 μm² per μm³ by 5 eV. The sphere's plasmon needs ε₁ near −3.5 and a small ε₂.", "From 0.3 eV, the lowest energy that is looked at, to 1.88 eV, ε₁ is negative for one polarisation and positive for another, and that is the widest of several such stretches. But to count as hyperbolic it has to be larger in size than ε₂ in both, and no such range is 0.05 eV wide. Within that stretch it comes nearest at 0.81 eV, where ε is −6.6 + 43i along a, 0.24 + 40i along b and 8.2 + 54i along c."]}, "run_times": {"this_property": ["r²SCAN single point with independent-particle optics (18 atoms, 200 k-points, 145 empty bands, k·p interpolation between the k-points): 98 min on 4 vCPUs (Intel Xeon 6975P-C)."]}}